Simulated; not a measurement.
{"formula": "KLiO", "space_group": "Cmce", "property": "phonon spectrum", "method": {"name": "harmonic phonons by finite displacements in r²SCAN", "program": "The DFT code for the forces and phonopy 4.13 for the interpolation, with our own scripts for the force constants and sums", "known_error": "In our tests of r²SCAN on insulators without moments, the highest optical frequency at Γ, without any longitudinal shift, was typically 1.3% from the measured one (91 crystals) and the entropy at 298 K 1.2% (62), with nine in ten within about 6 and 4%, but one soft polar mode was 30% too low."}, "notes": ["The force constants are from frozen waves at 6 distinct wavevectors, on a superlattice that is at least 10 Å across.", "The LO–TO splitting is from Born charges and ε∞ found by perturbation theory with r²SCAN.", "The optical frequencies at Γ are without the shift of the longitudinal modes.", "The sums over the modes are given whether or not the crystal survives to each temperature, and leave out anharmonicity and thermal expansion.", "An instability between the calculated wavevectors could be missed, as could a weak one to a uniform strain.", "The Debye temperature is that of a Debye spectrum with the same mean frequency, and can lie far from the usual one, which rests on the sound waves.", "Wavevectors q are in the reciprocal axes of the conventional cell.", "The remaining notes are on the crystal's structure and ground state.", "The gap in r²SCAN is typically 20 to 30% too narrow, by our tests."], "caution": "Some of these results are doubtful; see the notes after them.", "values": {"has_imaginary_modes": false, "highest_frequency_cm-1": 702, "optical_frequencies_at_gamma_cm-1": [23, 96, 99, 104, 105, 118, 132, 148, 158, 160, 161, 164, 165, 168, 173, 203, 367, 370, 377, 378, 385, 402, 437, 451, 490, 499, 502, 547, 554, 592, 594, 674, 677], "highest_longitudinal_frequency_at_gamma_cm-1": 694, "frequencies_at_zone_boundary_cm-1": {"q = (1, 0, 0)": [23, 63, 69, 85, 87, 88, 93, 98, 105, 116, 117, 142, 158, 164, 180, 183, 197, 205, 214, 370, 371, 378, 381, 384, 399, 435, 493, 499, 502, 509, 547, 554, 592, 594, 676, 677], "q = (0, 0, 1/2)": [38, 38, 85, 85, 96, 96, 121, 121, 137, 137, 140, 140, 158, 158, 167, 167, 213, 213, 295, 295, 312, 312, 393, 393, 444, 444, 450, 450, 501, 501, 570, 570, 635, 635, 687, 687], "q = (1, 0, 1/2)": [55, 55, 89, 89, 100, 100, 108, 108, 118, 118, 139, 139, 182, 182, 188, 188, 209, 209, 285, 285, 304, 304, 384, 384, 457, 457, 477, 477, 502, 502, 577, 577, 604, 604, 673, 673], "q = (1/2, 1/2, 0)": [79, 79, 82, 82, 105, 105, 106, 106, 130, 130, 141, 141, 159, 159, 186, 186, 210, 210, 289, 289, 306, 306, 390, 390, 448, 448, 467, 467, 502, 502, 574, 574, 620, 620, 676, 676], "q = (1/2, 1/2, 1/2)": [83, 83, 104, 104, 104, 104, 114, 114, 120, 120, 138, 138, 161, 161, 192, 192, 199, 199, 275, 275, 338, 338, 392, 392, 435, 435, 456, 456, 502, 502, 576, 576, 610, 610, 693, 693]}, "dispersion_cm-1": {"(ζ, 0, 0)": {"ζ = 0": [0, 0, 0, 24, 96, 99, 104, 105, 118, 132, 158, 160, 161, 164, 165, 168, 173, 203, 259, 367, 370, 377, 378, 385, 402, 437, 490, 499, 502, 510, 547, 554, 592, 594, 674, 677], "ζ = 1/2*": [29, 37, 68, 73, 75, 102, 104, 116, 117, 118, 135, 151, 154, 156, 171, 173, 177, 200, 248, 369, 371, 376, 381, 392, 392, 439, 491, 499, 502, 510, 551, 551, 593, 593, 674, 677], "ζ = 1": [23, 63, 69, 85, 87, 88, 93, 98, 105, 116, 117, 142, 158, 164, 180, 183, 197, 205, 214, 370, 371, 378, 381, 384, 399, 435, 493, 499, 502, 509, 547, 554, 592, 594, 676, 677]}, "(0, ζ, 0)": {"ζ = 0": [0, 0, 0, 24, 96, 99, 104, 105, 118, 132, 148, 158, 161, 162, 164, 165, 173, 203, 233, 367, 377, 377, 378, 385, 402, 437, 451, 490, 499, 502, 547, 557, 592, 674, 677, 694], "ζ = 1/2*": [38, 76, 82, 84, 94, 105, 108, 112, 122, 137, 141, 146, 155, 166, 182, 190, 206, 213, 283, 296, 303, 313, 382, 396, 447, 451, 456, 474, 502, 502, 573, 574, 601, 639, 671, 689], "ζ = 1": [23, 63, 69, 85, 87, 88, 93, 98, 105, 116, 117, 142, 158, 164, 180, 183, 197, 205, 214, 370, 371, 378, 381, 384, 399, 435, 493, 499, 502, 509, 547, 554, 592, 594, 676, 677]}, "(0, 0, ζ)": {"ζ = 0": [0, 0, 0, 24, 98, 99, 104, 105, 118, 132, 148, 158, 160, 161, 164, 168, 173, 203, 232, 370, 375, 377, 378, 385, 402, 437, 451, 490, 499, 502, 549, 554, 594, 674, 677, 694], "ζ = 1/4*": [23, 33, 54, 86, 92, 96, 104, 118, 122, 128, 143, 153, 158, 162, 168, 169, 180, 215, 250, 322, 341, 362, 387, 399, 422, 439, 449, 469, 500, 502, 555, 587, 589, 666, 678, 693], "ζ = 1/2": [38, 38, 85, 85, 96, 96, 121, 121, 137, 137, 140, 140, 158, 158, 167, 167, 213, 213, 295, 295, 312, 312, 393, 393, 444, 444, 450, 450, 501, 501, 570, 570, 635, 635, 687, 687]}}, "density_of_states": {"bin_width_cm-1": 40, "percent_of_modes": [1, 6, 17, 12, 12, 4, 2, 4, 4, 7, 3, 7, 7, 1, 7, 3, 3, 3]}, "mean_frequency_cm-1": 303, "mean_frequency_by_element_cm-1": {"K": 127, "Li": 484, "O": 296}, "debye_temperature_of_the_mean_frequency_K": 581, "widest_gap_cm-1": 37, "branch_groups": [{"branches": 30, "range_cm-1": [0, 510], "kinetic_energy_percent": {"K": 40, "O": 35, "Li": 25}}, {"branches": 6, "range_cm-1": [547, 702], "kinetic_energy_percent": {"Li": 77, "O": 23}}], "zero_point_energy_meV_per_atom": 56.3, "vibrational_free_energy_meV_per_atom": {"50 K": 56, "100 K": 53, "200 K": 40, "298 K": 19, "600 K": -84, "1000 K": -277}, "vibrational_entropy_J_per_K_mol_atoms": {"50 K": 2.4, "100 K": 7.7, "200 K": 17.1, "298 K": 24.5, "600 K": 40.0, "1000 K": 52.3}, "isochoric_heat_capacity_J_per_K_mol_atoms": {"50 K": 4.9, "100 K": 10.4, "200 K": 16.9, "298 K": 20.2, "600 K": 23.5, "1000 K": 24.4}, "isochoric_specific_heat_at_298_K_J_per_g_K": 0.977, "mean_on_site_force_constant_N_per_m": {"K": 45, "Li": 104, "O": 109}, "rms_displacement_along_one_axis_at_298_K_Å": null, "rms_displacement_along_one_axis_at_0_K_Å": null, "rms_displacement_by_axis_at_298_K_Å": null}, "structure": {"cell": {"a": 8.586, "b": 6.357, "c": 6.392}, "sites": [["K", "8d", 0.1771, 0, 0], ["Li", "8f", 0, 0.1249, 0.3739], ["O", "8f", 0, 0.1699, 0.6668]], "relaxed_in": "r²SCAN", "starting_structure": "a calculated one from the Materials Project"}, "ground_state": {"method": "r²SCAN", "program": "dft", "energy_above_hull_meV_per_atom": 8, "magnetic_order": "none"}, "notes_on_the_results": {"notes": ["No mode is imaginary at the wavevectors that were calculated. Between them the interpolation dips to 10i cm⁻¹ in a few modes, which is probably its own error. Calculated directly at q = (1/4, 0, 0), where it gave 5i, the lowest mode is 15 cm⁻¹.", "The zone's boundary is listed only where a wave doubles the cell. The softest mode there has 58% of its kinetic energy on O and 39% on K. O moves furthest.", "The displacements are unsettled and may be far off, and the sums at 50 to 200 K are less sure than the rest, since they rest on the longest waves, which the interpolation makes too soft.", "The dispersion's lines are in the reciprocal axes of the conventional cell, and run from Γ up to the wave that doubles the primitive cell. A point with * is interpolated, which is least sure for the lowest branches, and can make a real mode imaginary. At ζ = 0 the longitudinal modes have their shift for that direction. Here the interpolation may well make the lowest modes too soft."]}, "run_times": {"this_property": ["r²SCAN single point, 14 runs (12 atoms): from 9 s (144 k-points) to 21 s (128 k-points) on 4 vCPUs (AMD EPYC), summing to 4.1 min.", "r²SCAN single point, 42 runs: from 8 s (24 atoms, 64 k-points) to 48 s (96 atoms, 18 k-points) on 16 vCPUs, summing to 11 min.", "r²SCAN DFPT permittivity and Born charges with their ground state (12 atoms, 60 k-points, further k-points of its own for the field's response): 10 s on 16 vCPUs (AMD EPYC).", "phonopy, phonon spectrum and thermal properties from given force constants (12 atoms): 7 s on 4 vCPUs (Intel Xeon).", "phonopy, phonon density of states from given force constants (12 atoms): 3 s on 4 vCPUs (Intel Xeon).", "phonopy, phonon dispersion from given force constants (12 atoms): 3 s on 4 vCPUs (Intel Xeon).", "Together these used 3.3 vCPU-hours."]}}